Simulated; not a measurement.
{"formula": "YbAl2S4", "space_group": "Cccm", "property": "lattice thermal conductivity", "of": {"temperature_K": 600}, "method": {"name": "the phonons' Boltzmann equation with three-phonon, four-phonon and isotope scattering, and wave-like tunnelling between branches, on forces from r²SCAN", "program": "The DFT code, phono3py 4.13 and FourPhonon 1.3, with our own scripts for the force constants", "known_error": "In our test of r²SCAN near 300 K on 7 crystals with such strongly damped phonons, it was typically a factor of 1.4 from the measured value, and mostly too low."}, "notes": ["The crystal is taken as perfectly ordered, and any mixing of its elements on one kind of site, as in a solid solution, would usually lower the conductivity, and greatly if their masses differ widely.", "The conductivity is a mean over directions, for the perfect lattice as it is at 0 K, whether or not that survives to this temperature.", "The force constants were fitted to the forces in 100 randomly displaced supercells, with Born charges found by perturbation theory with r²SCAN.", "The strongest bonds set the cubic forces' share, which says little of a loosely held atom.", "The carriers' medians are weighted by the heat that each mode carries, and that of the free path needn't be the product of the other two. These medians follow whichever modes still carry the heat, so more scattering can raise them.", "The carriers' speed along a direction is only its part that way, and the figures that name no direction are of the mean.", "Branches are counted from the lowest at each wavevector.", "The phonons' mesh has 550 wavevectors, and a listed mode's share of the heat is that of all its equivalent wavevectors together. The modes nearest Γ also stand for the longer waves that the mesh misses, so their shares, and those of the lowest frequencies, depend on the mesh. The four-phonon rates are sampled at random, so the lifetime and share of a mode that is scattered mostly that way can be far off.", "Tunnelling between branches is in the conductivity, and is left out of the shares of the heat and of the medians.", "An element's sites are numbered in the order in which the structure lists them.", "Wavevectors q are in the reciprocal axes of the conventional cell.", "The values leave out spin–orbit coupling.", "The remaining notes are on the crystal's structure and ground state.", "r²SCAN binds trivalent Yb too weakly, by about 0.6 eV for each Yb atom beyond its usual error, and divalent YbCl₂ by 0.4, in our tests against measurement.", "r²SCAN puts ytterbium's filled 4f states too high, so the real gap may be much wider than r²SCAN's.", "With spin–orbit coupling a gap in r²SCAN is usually too narrow, so it needn't be nearer the real one than the gap without."], "caution": "Some of these results are doubtful; see the notes after them.", "structure": {"cell": {"a": 5.947, "b": 10.077, "c": 10.096}, "sites": [["Yb", "4a", 0, 0, 0.25], ["Al", "8l", 0.0013, 0.2633, 0], ["S", "8k", 0.25, 0.25, 0.1689], ["S", "8l", 0.2298, 0.918, 0]], "relaxed_in": "r²SCAN", "starting_structure": "a guess, made by putting other elements into another crystal's structure, and relaxing or resizing it with learned potentials"}, "values": {"conductivity_W_per_m_K": 1.5, "conductivity_by_axis_W_per_m_K": {"a": 3.0, "b": 0.83, "c": 0.83}, "isotopically_pure_conductivity_W_per_m_K": 1.5, "conductivity_in_100_nm_grains_W_per_m_K": 1.3, "conductivity_by_axis_within_one_100_nm_grain_W_per_m_K": {"a": 2.7, "b": 0.71, "c": 0.68}, "frequency_below_which_heat_is_carried_in_100_nm_grains_cm-1": {"50%": 136, "90%": 330}, "percent_of_heat_by_the_lowest_three_branches_in_100_nm_grains": 31, "lattice_thermal_diffusivity_mm2_per_s": 0.83, "isochoric_heat_capacity_MJ_per_m3_K": 1.84, "heat_carriers": {"median_free_path_nm": 4.4, "median_speed_km_per_s": 2.5, "median_lifetime_ps": 1.5, "percent_of_heat_capacity_that_carries_half_the_heat": 2.5}, "heat_carriers_along_the_best_direction": {"median_speed_km_per_s": 2.6, "median_lifetime_ps": 1.2, "percent_of_heat_capacity_that_carries_half_the_heat": 2.7}, "heat_carriers_along_the_worst_direction": {"median_speed_km_per_s": 1.7, "median_lifetime_ps": 6.1, "percent_of_heat_capacity_that_carries_half_the_heat": 0.25}, "frequency_below_which_heat_is_carried_cm-1": {"50%": 120, "90%": 317}, "percent_of_heat_by_frequency_cm-1": {"0 to 50": 39, "50 to 100": 8, "100 to 150": 14, "150 to 200": 12, "200 to 250": 8, "250 to 300": 10, "300 to 350": 3, "350 to 400": 1, "400 to 450": 2, "over 450": 4}, "percent_of_heat_by_branch": {"1": 12, "2": 15, "3": 13, "4": 1, "5": 2, "6": 1, "7 to 42": 56}, "modes_that_carry_the_most_heat": [{"branch": 3, "at": "q = (1/11, 0, 0)", "equivalent_wavevectors": 2, "frequency_cm-1": 30, "speed_km_per_s": 5.0, "lifetime_ps": 23, "percent_of_heat": 3.1}, {"branch": 1, "at": "q = (1/11, 0, 0)", "equivalent_wavevectors": 2, "frequency_cm-1": 14, "speed_km_per_s": 2.6, "lifetime_ps": 57, "percent_of_heat": 2.1}, {"branch": 3, "at": "q = (0, 0, 1/5)", "equivalent_wavevectors": 2, "frequency_cm-1": 29, "speed_km_per_s": 4.2, "lifetime_ps": 15, "percent_of_heat": 2.1}, {"branch": 2, "at": "q = (1/11, 0, 1/5)", "equivalent_wavevectors": 4, "frequency_cm-1": 25, "speed_km_per_s": 2.8, "lifetime_ps": 20, "percent_of_heat": 1.9}, {"branch": 2, "at": "q = (1/11, 1/5, 0)", "equivalent_wavevectors": 4, "frequency_cm-1": 25, "speed_km_per_s": 2.7, "lifetime_ps": 19, "percent_of_heat": 1.7}, {"branch": 3, "at": "q = (1/11, 0, 1/5)", "equivalent_wavevectors": 4, "frequency_cm-1": 37, "speed_km_per_s": 3.8, "lifetime_ps": 9.5, "percent_of_heat": 1.6}, {"branch": 3, "at": "q = (0, 1/5, 0)", "equivalent_wavevectors": 2, "frequency_cm-1": 28, "speed_km_per_s": 4.0, "lifetime_ps": 13, "percent_of_heat": 1.6}, {"branch": 2, "at": "q = (0, 0, 1/5)", "equivalent_wavevectors": 2, "frequency_cm-1": 18, "speed_km_per_s": 2.5, "lifetime_ps": 31, "percent_of_heat": 1.5}], "heat_capacity_weighted_anharmonic_linewidth_percent_of_frequency": 5.0, "cubic_forces_at_classical_thermal_displacements_percent_of_harmonic": 23, "four_phonon_percent_of_heat_carrying_phonons_scattering": 17, "tunnelling_percent_of_conductivity": 14}, "ground_state": {"method": "r²SCAN", "program": "dft", "energy_above_hull_meV_per_atom": 1, "magnetic_order": "none"}, "notes_on_the_results": {"notes": ["The conductivity would be 19% higher without four-phonon scattering, and unchanged in the relaxation-time approximation.", "Our own correction for the longest sound waves, which phono3py's mesh samples poorly, gives 8% of the conductivity.", "The grains' walls are taken to scatter every phonon. The conductivity in grains includes 0.22 W/(m K) of tunnelling, which was calculated again with the walls' scattering added to the modes' widths. The values by axis within one grain include tunnelling.", "Tunnelling isn't calculated again for the mean values without four-phonon scattering and with one isotope of each element, but is held at 0.22 W/(m K).", "By the fitted force constants, the lowest optical mode at Γ is 47 cm⁻¹, moving the atoms mostly along a, with 99% of its kinetic energy on Yb; and the lowest mode of the waves that double the cell, at q = (0, 0, 1/2), is 33 cm⁻¹, moving the atoms mostly along b, with 56% of its kinetic energy on Yb, 32% on S (16% on S1 and 16% on S2) and 13% on Al. Under 40 cm⁻¹ the fit can be off by tens of cm⁻¹, and can hide a weak instability. A mode can be low because its atoms are heavy, so these shares needn't show which atom is held most loosely.", "At 600 K its phonons are strongly damped. Heat then also shifts their frequencies, which is left out, and can change the value by a third or more.", "A separate calculation of its harmonic spectrum, by frozen waves, found no imaginary mode at its own wavevectors."]}, "run_times": {"this_property": ["Drawing of randomly displaced supercells: 1 s on 4 vCPUs (AMD EPYC).", "r²SCAN single point, 104 runs: from 9 s (56 atoms, 6 k-points) to 73 s (70 atoms, 12 k-points) on 16 vCPUs (Intel Xeon), summing to 38 min.", "r²SCAN DFPT permittivity and Born charges with their ground state (14 atoms, 81 k-points, 160-point k-mesh for the field's response in a reduced basis, 448-point k-mesh for the sum of the electric susceptibility): 3.5 min on 16 vCPUs (Intel Xeon).", "phono3py and FourPhonon, phonon Boltzmann transport with three-phonon scattering and randomly sampled four-phonon processes, after a fit of force constants to given forces (14 atoms, 550 three-phonon q-points): 4.6 min on 16 vCPUs (AMD EPYC).", "Together these used 12 vCPU-hours."]}}